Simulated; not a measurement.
{"formula": "Sr(BF4)3", "space_group": "P6_3/m", "property": "magnetic moments under pressure", "method": {"name": "r²SCAN, from cells of slightly less and more volume with the shape and atoms relaxed, at 0 K", "program": "dft", "known_error": "In our tests of r²SCAN on three strongly magnetic metals, the net moment's fall with pressure was within 12% of the measured one in two of them, but three times too small in YFe₂, and in 29 crystals whose d ln m/d ln V was 1 or more, another meta-GGA found no magnetic order in half, and typically differed by a factor of two in the rest."}, "notes": ["The remaining notes are on the crystal's structure and ground state.", "r²SCAN can give a metal moments that are too large, or that the real one lacks, and can choose the wrong order."], "caution": "Some of these results are doubtful; see the notes after them.", "values": {"log_moment_slope_with_log_volume": 0.04, "hydrostatic_bulk_modulus_GPa": 10.2}, "structure": {"cell": {"a": 9.129, "c": 6.111}, "sites": [["Sr", "2c", "1/3", "2/3", 0.25], ["B", "6h", 0.3926, 0.099, 0.25], ["F", "6h", 0.021, 0.4657, 0.25], ["F", "6h", 0.2182, 0.023, 0.25], ["F", "12i", 0.2016, 0.7457, 0.5629]], "relaxed_in": "r²SCAN", "starting_structure": "a calculated one from the Alexandria database"}, "ground_state": {"method": "r²SCAN", "program": "dft", "energy_above_hull_meV_per_atom": 53, "magnetic_order": "ferromagnetic", "kind_of_order_is_decided_in_this_method": false}, "notes_on_the_results": {"notes": ["With 2% less and more volume (steps of 0.02 in ln V), and the shape and atoms relaxed, in the same magnetic order, the pressure changes by +0.22 and −0.19 GPa, which is a bulk modulus of 10.2 GPa. Each 1% of volume changes a by 0.46% and c by 0.07%.", "The integral of the spin density's size, which is 0.07 μB per atom, changes by −0.11% when squeezed and by +0.07% when stretched, so d ln m/d ln V is 0.04. The net moment doesn't change.", "Its elastic constants didn't settle whether the structure is mechanically stable, and these results are for it with its symmetry kept.", "The remaining notes are on the crystal's structure and ground state.", "The magnetic order is undecided, since a rougher run with opposed spins, which are slight within the atomic spheres, ended near or below parallel spins and wasn't followed up.", "The ground state's Fermi level lies less than 0.1 eV below a gap of about 9.5 eV, with 2 holes between them for every 32 atoms. The crystal's carriers and moments are those of holes in its anions' p bands. A functional without exact exchange spreads such holes too far, and so can a hybrid on the same symmetric structure. A real crystal would probably trap them, on single anions or in bonds between two, and not be a magnetic metal."]}, "run_times": {"this_property": ["r²SCAN relaxation in a fixed cell, 5 runs (32 atoms, 288 k-points, spin-polarised): from 33 s (3 steps) to 81 s (6 steps) on 16 vCPUs (AMD EPYC), summing to 4.7 min."]}}